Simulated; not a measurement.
{"formula": "C8H8N6NiS2", "space_group": "P2_1/c", "property": "band gap and magnetic moments under pressure", "method": {"name": "r²SCAN+rVV10, from cells of slightly less and more volume with the shape and atoms relaxed, at 0 K", "program": "dft", "known_error": "In our tests of r²SCAN on nine mostly stiff crystals without moments, the gap's dE/d ln V was on average 1.0 eV from the measured one and its dE/dP 7 meV per GPa, though a soft crystal's error per GPa can be many times that, and those tests say nothing of a magnet's slopes."}, "notes": ["Its molecules, chains or layers are only weakly bound to one another, so the modulus, and any slope per GPa, is rough.", "The remaining notes are on the crystal's structure and ground state.", "Without a U, the gap in r²SCAN+rVV10 of a compound with moments on an open d shell can be several times too narrow.", "r²SCAN+rVV10 can choose the wrong magnetic order, or give one to a crystal that really has none."], "caution": "Some of these results are doubtful; see the notes after them.", "structure": {"cell": {"a": 7.588, "b": 5.501, "c": 13.771, "beta": 108.01}, "sites": [["Ni", "2a", 0, 0, 0], ["C", "4e", 0.0646, 0.0151, 0.4001], ["C", "4e", 0.3482, 0.7111, 0.1281], ["C", "4e", 0.4158, 0.0703, 0.0873], ["C", "4e", 0.4633, 0.2672, 0.8345], ["N", "4e", 0.0827, 0.2078, 0.4379], ["N", "4e", 0.2738, 0.5772, 0.579], ["N", "4e", 0.4241, 0.0384, 0.861], ["H", "4e", 0.2631, 0.5587, 0.1337], ["H", "4e", 0.2962, 0.5369, 0.3477], ["H", "4e", 0.3566, 0.1104, 0.2916], ["H", "4e", 0.4071, 0.251, 0.056], ["S", "4e", 0.026, 0.7467, 0.3469]], "relaxed_in": "r²SCAN+rVV10", "starting_structure": "a measured one from the Crystallography Open Database"}, "values": {"gap_slope_with_pressure_meV_per_GPa": -20.7, "gap_slope_with_log_volume_eV": 0.32, "least_direct_gap_slope_with_log_volume_eV": -0.41, "log_moment_slope_with_log_volume": 0.04, "hydrostatic_bulk_modulus_GPa": 15.5}, "ground_state": {"method": "r²SCAN+rVV10", "program": "dft", "energy_above_hull_meV_per_atom": 195, "band_gap_eV": 2.16, "magnetic_order": "ferromagnetic", "kind_of_order_is_decided_in_this_method": false}, "notes_on_the_results": {"notes": ["With 2% less and more volume (steps of 0.02 in ln V), and the shape and atoms relaxed, in the same magnetic order, the pressure changes by +0.34 and −0.28 GPa, which is a bulk modulus of 15.5 GPa. Each 1% of volume changes a by 0.31%, b by 0.19% and c by 0.54%, and the angles too.", "The r²SCAN+rVV10 gap changes by −7 meV when squeezed and by +6 meV when stretched, so dE/d ln V is 0.32 eV and dE/dP is −20.7 meV per GPa.", "The least direct gap changes by +7 meV when squeezed and by −9 meV when stretched, so its dE/d ln V is −0.41 eV and its dE/dP is 26.4 meV per GPa.", "The integral of the spin density's size, which is 0.09 μB per atom, changes by −0.07% when squeezed and by +0.08% when stretched, so d ln m/d ln V is 0.04. The net moment doesn't change.", "A slope of under 1 eV in the volume is within the method's error, so even its sign is unsure.", "The remaining notes are on the crystal's structure and ground state.", "Its volume ends 5% smaller than in the measured structure from which it began. The calculation leaves out thermal and zero-point expansion.", "The magnetic order is undecided, since the lowest states are too close to rank with confidence."]}, "run_times": {"this_property": ["r²SCAN+rVV10 relaxation in a fixed cell, 7 runs (50 atoms, 80 k-points, spin-polarised): from 41 s (1 step) to 2.1 min (7 steps) on 16 vCPUs (AMD EPYC), summing to 10 min.", "r²SCAN+rVV10 single point with band energies, 3 runs (50 atoms, 80 k-points, spin-polarised): from 33 s (bands at 32 k-points) to 42 s (bands at 35 k-points) on 16 vCPUs (AMD EPYC), summing to 1.8 min.", "Together these used 3.2 vCPU-hours."]}}